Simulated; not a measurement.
{"formula": "Sr3MnTi2O9", "space_group": "P-3m1", "property": "magnetic ground state among collinear orders", "method": {"name": "r²SCAN+U (U = 1.7 eV on Mn and 1.4 eV on Ti)", "program": "dft", "known_error": "On oxides and halides with a U in our tests, it told rightly whether a magnet has a net moment or is an antiferromagnet in 158 of 184, missed measured ordered moments by 0.3 μB on average, and gave an order to 10 of 11 that really have none. Its competing phases and elements may have used one too. Put on one zero, their energies agreed within 0.13 meV per atom in nine of ten, but about one magnetic run in fifty ended in another state."}, "notes": ["The moments are spins alone, and a site's is that within a sphere whose radius is about 0.4 of its atom's shortest bond.", "In our tests on oxides, the gap in r²SCAN with a U missed measured ones by 0.5 eV on average, and was about as often too wide as too narrow."], "caution": "Some of these results are doubtful; see the notes after them.", "structure": {"cell": {"a": 5.473, "c": 6.705}, "sites": [["Sr", "1a", 0, 0, 0], ["Sr", "2d", "1/3", "2/3", 0.3359], ["Mn", "1b", 0, 0, 0.5], ["Ti", "2d", "1/3", "2/3", 0.8301], ["O", "3e", 0.5, 0, 0], ["O", "6i", 0.1639, 0.8361, 0.6634]], "relaxed_in": "r²SCAN+U (U = 1.7 eV on Mn and 1.4 eV on Ti)", "starting_structure": "a calculated one from the Alexandria database"}, "values": {"magnetic_order": "antiferromagnetic", "kind_of_order_is_decided_in_this_method": true, "net_moment_μB_per_formula_unit": 0.0, "site_moments_μB": {"Mn": [2.55, -2.55]}, "list_of_orders": [{"order": "the ground state's order (spins opposed in 2/3 of the Mn–Mn pairs at 5.47 Å and none at 6.70 Å)", "energy_meV_per_magnetic_atom": -10.1}, {"order": "spins opposed in 2/3 of the Mn–Mn pairs at 5.47 Å and all at 6.70 Å", "energy_meV_per_magnetic_atom": -9.8}, {"order": "spins opposed in none of the Mn–Mn pairs at 5.47 Å and all at 6.70 Å", "energy_meV_per_magnetic_atom": -1.1}, {"order": "parallel spins", "energy_meV_per_magnetic_atom": 0}]}, "ground_state": {"method": "r²SCAN+U", "program": "dft", "energy_above_hull_meV_per_atom": 0}, "notes_on_the_results": {"notes": ["By their coarse meshes of k-points, the list's energies can be several meV off.", "Spins are opposed in 2/3 of the Mn–Mn pairs at 5.47 Å and in none at 6.70 Å. The spins form alternating (100) layers, 4.7 Å apart.", "This is the lowest state found from five collinear starts. The list's distances and energies, per Mn, are from rougher runs with fewer k-points, on the structure relaxed from parallel spins. With the full k-points, and relaxed only where that promised a gain, this state lies 10.1 meV per Mn below parallel spins. Relaxing this order promised next to no gain, so its structure is the one to which the parallel start relaxed. The list leaves out the state without moments, which lies at +2995.", "By our own fit to the orders' energies, the Mn–Mn pairs at 5.47 Å favour opposed spins, yet this order has 1/3 of them parallel. So a non-collinear order, which this search leaves out, is likely to be lower."]}}